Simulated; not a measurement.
{"formula": "Li3V(HPO4)(PO4)(OH)", "space_group": "C2/m", "property": "effective masses", "method": {"name": "r²SCAN+U without spin–orbit coupling or phonons, as the bare bands' conductivity masses, averaged over each edge's carriers at 300 K", "program": "The DFT code and BoltzTraP2 26.3.1"}, "notes": ["A carrier's mass is the harmonic mean over directions.", "The distance to the next band is the least at one k-point, among the states within 0.1 eV of the edge.", "A density-of-states mass is that of one band with both spins which would hold as many carriers.", "The moments are held in their order, which a real crystal may have lost at 300 K. Another order, even of nearly the same energy, can halve or double a heavy mass.", "Values are capped at 50 mₑ. A heavier mass is only rough, and the interpolation's noise can make it far too light.", "These masses can depend strongly on the U, and with the same U two codes differed by a quarter in one of our tests. Real carriers in such a crystal may hop as small polarons, which are left out.", "Coordinates of k are in the reciprocal axes of the conventional cell.", "The remaining notes are on the crystal's structure and ground state.", "In our tests on oxides, the gap in r²SCAN with a U missed measured ones by 0.5 eV on average, and was about as often too wide as too narrow.", "r²SCAN+U can choose the wrong magnetic order, or give one to a crystal that really has none."], "caution": "Some of these results are doubtful; see the notes after them.", "values": {"electron_mass_mₑ": 44, "electron_masses_by_direction_mₑ": {"along b": 17, "at 13° from a": "over 50", "at 13° from the normal to the ab plane": "over 50"}, "electron_density_of_states_mass_mₑ": 16, "effective_density_of_conduction_states_at_300_K_per_cm3": 1.7e+21, "conduction_bottom_at": "zone-boundary point k = (1, 0, 0)", "distance_to_the_next_conduction_band_of_its_spin_eV": 0.0, "distance_to_the_conduction_bottom_of_the_other_spin_eV": 1.26, "hole_mass_mₑ": 19, "hole_masses_by_direction_mₑ": {"along b": 8.3, "along c": 30, "normal to the bc plane": "over 50"}, "hole_density_of_states_mass_mₑ": 13, "effective_density_of_valence_states_at_300_K_per_cm3": 1.2e+21, "valence_top_at": "near k = (0, 0.25, 0.5)", "distance_to_the_next_valence_band_of_its_spin_eV": 0.0, "distance_to_the_valence_top_of_the_other_spin_eV": 1.62}, "structure": {"cell": {"a": 14.339, "b": 7.128, "c": 6.667, "beta": 94.2}, "sites": [["Li", "4e", 0.25, 0.25, 0], ["Li", "4h", 0, 0.2313, 0.5], ["Li", "4i", 0.3776, 0, 0.8001], ["V", "4f", 0.25, 0.25, 0.5], ["H", "4i", 0.0518, 0, 0.8616], ["H", "4i", 0.1926, 0, 0.7269], ["P", "4i", 0.1224, 0, 0.1869], ["P", "4i", 0.3949, 0, 0.2657], ["O", "4i", 0.0292, 0, 0.2823], ["O", "4i", 0.114, 0, 0.95], ["O", "4i", 0.2402, 0, 0.6307], ["O", "4i", 0.3365, 0, 0.0633], ["O", "4i", 0.4997, 0, 0.2566], ["O", "8j", 0.1303, 0.322, 0.6108], ["O", "8j", 0.1786, 0.1786, 0.2393]], "relaxed_in": "r²SCAN+U (U = 1 eV on V)", "starting_structure": "a calculated one from the Materials Project"}, "ground_state": {"method": "r²SCAN+U", "program": "dft", "energy_above_hull_meV_per_atom": 35, "magnetic_order": "ferromagnetic", "kind_of_order_is_decided_in_this_method": false}, "notes_on_the_results": {"notes": ["Electrons, whose edge lies at the zone-boundary point k = (1, 0, 0): 17.1 mₑ along b, 170 at 13° from a and 220 at 13° from the normal to the ab plane, with a harmonic mean of 43.6. Their density-of-states mass, that of one band with both spins which would hold as many carriers as all their valleys do, is 16.3 mₑ. At the edge's own wavevector, the next band of its spin lies 0.16 eV higher. Among the states within 0.1 eV of the edge, that vertical distance falls to zero. The other spin's edge lies about 1.26 eV higher.", "Holes, whose edge lies at a point near k = (0, 0.25, 0.5): 8.29 mₑ along b, 30.2 along c and 130 normal to the bc plane, with a harmonic mean of 18.6. Their density-of-states mass, that of one band with both spins which would hold as many carriers as all their valleys do, is 13.4 mₑ. At the edge's own wavevector, the next band of its spin lies 0.13 eV lower. Among the states within 0.1 eV of the edge, that vertical distance falls to zero. The other spin's edge lies about 1.62 eV lower.", "The gap of these bands, 1.78 eV, is well under HSE06's, 3.45, but HSE06 can overstate the gaps of such compounds, so either may be the nearer.", "The remaining notes are on the crystal's structure and ground state.", "The magnetic order is undecided, since the lowest states are too close to rank with confidence."], "on_the_method": {"known_error": "We have no test on magnets or on bands as narrow as its electrons' and holes', whose masses depend strongly on the functional and the U, and whose real carriers often hop as small polarons."}}, "run_times": {"this_property": ["r²SCAN+U single point with band energies, 6 runs (34 atoms, 192 k-points, spin-polarised): from 36 s (bands at 1 k-point) to 3.2 min (bands at 320 k-points) on 16 vCPUs, summing to 10 min.", "BoltzTraP2, band interpolation and Boltzmann transport (34 atoms, 6 bands, 529 irreducible k-points): 6 s on 4 vCPUs (AMD EPYC).", "Together these used 2.8 vCPU-hours."]}}